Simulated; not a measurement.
{"formula": "TaCo6Al5", "space_group": "Cmmm", "property": "magnetic ground state among collinear orders", "method": {"name": "r²SCAN", "program": "dft", "known_error": "On metals of V to Ni other than oxides and halides in our tests, it told rightly whether a magnet has a net moment or is an antiferromagnet in 82 of 96, made strong magnets' net moments 14% too large on average, and gave moments to 13 of 22 that have no magnetic order. Its competing phases and elements may have used any of our builds. Put on one zero, their energies agreed within 0.13 meV per atom in nine of ten, but about one magnetic run in fifty ended in another state."}, "notes": ["The moments are spins alone, and a site's is that within a sphere whose radius is about 0.4 of its atom's shortest bond.", "A label such as Co1 counts that element's sites, in the structure's order.", "The values with spin–orbit coupling rest on a further run, with no atom moved and the spins started along c. All the others leave it out.", "r²SCAN puts the magnetic metals Cr, Fe and Co too low in energy beside many of their compounds, so one that has been made can seem unstable, most of all where that element is among its competing phases.", "Plain r²SCAN's moments in the antiferromagnetic metals that we tested were about right where the measured ones are large, but 1 to 2 μB too high where those are about 2 μB or less. Plain r²SCAN also gives moments, small or large, to many metals that have no magnetic order."], "caution": "Some of these results are doubtful; see the notes after them.", "structure": {"cell": {"a": 4.116, "b": 12.353, "c": 5.666}, "sites": [["Ta", "2a", 0, 0, 0], ["Co", "4l", 0, 0.5, 0.2534], ["Co", "8n", 0, 0.1671, 0.2526], ["Al", "2d", 0, 0, 0.5], ["Al", "4i", 0, 0.3305, 0], ["Al", "4j", 0, 0.3334, 0.5]], "relaxed_in": "r²SCAN", "starting_structure": "a calculated one from the Alexandria database"}, "values": {"magnetic_order": "antiferromagnetic", "kind_of_order_is_decided_in_this_method": true, "net_moment_μB_per_formula_unit": 0.0, "site_moments_μB": {"Co1": [0.88, -0.88], "Co2": [0.86, -0.86]}, "with_spin_orbit": {"sizes_of_spin_moments_μB": {"Co": 0.86}}, "without_it_on_the_same_k_points": {"sizes_of_spin_moments_μB": {"Co": 0.86}}, "list_of_orders": [{"order": "the ground state's order (spins opposed in all of the Co2–Co2 pairs at 2.84 Å, none at 2.87 Å, all of the Co1–Co1 pairs at 2.91 Å, all of the Co2–Co2 pairs at 2.91 Å, all of the Co1–Co2 pairs at 4.05 Å, none at 4.07 Å and all at 4.10 Å)", "energy_meV_per_magnetic_atom": -4.1}, {"order": "spins opposed in none of the Co2–Co2 pairs at 2.84 Å, half at 2.87 Å, none of the Co1–Co1 pairs at 2.91 Å, none of the Co2–Co2 pairs at 2.91 Å, half of the Co1–Co2 pairs at 4.05 Å, all at 4.07 Å and half at 4.10 Å", "energy_meV_per_magnetic_atom": -0.1}, {"order": "parallel spins (0.6 μB on Co)", "energy_meV_per_magnetic_atom": 0}]}, "ground_state": {"method": "r²SCAN", "program": "dft", "energy_above_hull_meV_per_atom": 32}, "notes_on_the_results": {"notes": ["By their coarse meshes of k-points, the list's energies can be several meV off.", "Spins are opposed in all of the Co1–Co1 pairs at 2.80 Å and in all of the Co2–Co2 pairs at 2.80 Å. The spins form alternating (001) layers, 2.9 Å apart.", "This is the lowest state found from 36 collinear starts. The list's distances and energies, per Co, are from rougher runs with fewer k-points, on the structure relaxed from parallel spins. With the two compared states relaxed and with the full k-points, this state lies 11.0 meV per Co below parallel spins. The list leaves out further states, from +4.7 up."]}}